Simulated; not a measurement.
{"formula": "B13N2", "space_group": "R-3m", "property": "magnetic moments under pressure", "method": {"name": "r²SCAN, from cells of slightly less and more volume with the shape and atoms relaxed, at 0 K", "program": "dft", "known_error": "In our tests of r²SCAN on three strongly magnetic metals, the net moment's fall with pressure was within 12% of the measured one in two of them, but three times too small in YFe₂, and in 29 crystals whose d ln m/d ln V was 1 or more, another meta-GGA found no magnetic order in half, and typically differed by a factor of two in the rest."}, "notes": ["The remaining notes are on the crystal's structure and ground state.", "r²SCAN can give a metal moments that are too large, or that the real one lacks, and can choose the wrong order."], "caution": "Some of these results are doubtful; see the notes after them.", "structure": {"cell": {"a": 5.479, "c": 12.407}, "sites": [["B", "3a", 0, 0, 0], ["B", "18h", 0.1094, 0.8906, 0.3873], ["B", "18h", 0.161, 0.839, 0.1423], ["N", "6c", 0, 0, 0.1149]], "relaxed_in": "r²SCAN", "starting_structure": "a calculated one from the Materials Project"}, "values": {"log_moment_slope_with_log_volume": 0.42, "hydrostatic_bulk_modulus_GPa": 249}, "measured": ["The measured bulk modulus is 205 GPa, at room temperature, by x-ray diffraction under pressure, on a powder (Cherednichenko and Solozhenko, arXiv:1709.01104, 2017).", "Crystals usually soften as they warm, so a modulus that is measured at room temperature tends to lie below the true one at 0 K.", "Measured: bulk modulus 200 GPa (300 K equation of state).", "Measured: bulk modulus 205 GPa (related to alpha-rhombohedral boron, powder, 300 K, synchrotron XRD in diamond-anvil cell to 30 GPa).", "Measured: bulk modulus 200 GPa (300 K, X-ray diffraction equation of state)."], "ground_state": {"method": "r²SCAN", "program": "dft", "energy_above_hull_meV_per_atom": 139, "magnetic_order": "antiferromagnetic"}, "notes_on_the_results": {"notes": ["With 2% less and more volume (steps of 0.02 in ln V), and the shape and atoms relaxed, in the same magnetic order, the pressure changes by +5.16 and −4.81 GPa, which is a bulk modulus of 249 GPa. Each 1% of volume changes a by 0.33%, as a mean over directions in its plane, and c by 0.35%.", "The integral of the spin density's size, which is 0.06 μB per atom, changes by −0.89% when squeezed and by +0.80% when stretched, so d ln m/d ln V is 0.42.", "Its elastic constants didn't settle whether the structure is mechanically stable, and these results are for it with its symmetry kept.", "The remaining notes are on the crystal's structure and ground state.", "In its magnetic order, a distortion strains the crystal by up to 2.0% and shifts atoms by up to 0.05 Å, which is averaged out in the structure that is given."]}, "run_times": {"this_property": ["r²SCAN relaxation in a fixed cell, 7 runs (30 atoms, 500 k-points, spin-polarised): from 52 s (3 steps) to 2.9 min (5 steps) on 16 vCPUs, summing to 11 min."]}}